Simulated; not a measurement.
{"material": "amorphous Ta₆₄Nb₂₇Si₉ oxide", "family": "optical oxide films and glasses", "design": {"base": "Ta", "second": "Nb", "second_percent": 27, "third": "Si", "third_percent": 9, "fourth": null, "fourth_percent": 0}, "nominal_atomic_percent": {"Nb": 7.81, "O": 71.06, "Si": 2.6, "Ta": 18.52}, "method": "One cell of this glass, which learned potentials quenched from the melt and DFT then relaxed. One cell's values scatter about the glass's. Springs kept the hot anions from pairing. So fast a quench leaves more disorder than a real glass has, and the composition may really crystallise or unmix. VASP then calculated the cells in r²SCAN+rVV10 at one k-point, without spin. A learned potential proposes how the ions follow a strain or a field, and directions in which it slides are pinned. That can leave one cell's modulus a fifth too high. The moduli are Voigt's averages, an upper bound. Neighbours are counted within 1.32 times the cation's usual distance to its three nearest anions, and their means are over the cations. The mean bond length averages each kind of bond's median. The formation energy is from the elements' crystals and molecules, with no correction. The electrons' responses are plain r²SCAN's. The spectrum is of independent electrons on a finer mesh, with the empty bands raised by HSE06's shift. Tauc's line is fitted where α is 30,000 to 200,000 per cm, and no gap is given where it ends well below the cells' lowest transitions. The index is at 633 nm, from ε∞ in a finite field, with that spectrum's dispersion.", "check_against_measurements": {"summary": "Against measurements on dense films and bulk glasses of oxides and oxynitrides, this method's mean error, and its root-mean-square error in a change, were: density 1% low and 5% (45 cases); Young's modulus 18% low and 21% (29 cases); index 1% high and 3% (34 cases); dielectric constant κ 3% low and 37% (76 cases); Tauc gap 13% low and 23% (31 cases, and 1 with no value). Over amorphous materials of all sorts, they were 1% high and 2% for 50 bond lengths, and 1% high and 13% for 53 coordination numbers. No formation energy or thermal conductivity was compared.", "properties": {"density": {"bar": "met", "least_change_taken_as_resolved": "12%"}, "Young's modulus": {"bar": "missed, with an error in a change of 21% (23% among films), against a bar of 11% and 64% for predicting no change", "least_change_taken_as_resolved": "26%"}, "refractive index": {"bar": "missed, with an error in a change of 4.1% among films, against a bar of 3.5% and 19% for predicting no change", "least_change_taken_as_resolved": "7%"}, "dielectric constant κ": {"bar": "missed, with an error in a change of 37% (45% among films), against a bar of 15% and 90% for predicting no change", "least_change_taken_as_resolved": "57%"}, "Tauc gap": {"bar": "missed, with an error in a change of 23%, against a bar of 9% and 39% for predicting no change", "least_change_taken_as_resolved": "26%"}, "mean bond length": {"bar": "missed, with an error in a change of 2.7% among films, against a bar of 2% and 22% for predicting no change", "least_change_taken_as_resolved": "4%"}, "mean coordination number": {"bar": "missed, with an error in a change of 13% (15% among films), against a bar of 10% and 69% for predicting no change", "least_change_taken_as_resolved": "17%"}}}, "atoms_in_the_cell": {"Nb": 8, "O": 69, "Si": 2, "Ta": 18}, "density_g_per_cm3": 6.215, "youngs_modulus_gpa": 80.796, "mean_coordination": 5.571, "mean_bond_length_angstrom": 1.928, "formation_energy_ev_per_atom": -2.96, "static_dielectric_constant": 17.82, "refractive_index": 2.083, "tauc_gap_ev": 4.355, "bulk_modulus_gpa": 62.426, "shear_modulus_gpa": 31.456, "electronic_dielectric_constant": 4.145, "hse06_gap_between_levels_at_gamma_ev": 4.454, "failures": [], "structure_from_the_learned_potential": {"cubic_cell_side_angstrom": 11.169, "positions_angstrom": {"Nb": [[10.105, 4.425, 2.548], [2.166, 0.991, 0.465], [2.653, 2.107, 5.641], [6.611, 5.615, 7.488], [0.598, 9.494, 0.852], [1.433, 8.802, 7.33], [7.739, 2.914, 5.038], [8.135, 9.835, 1.09]], "O": [[0.906, 2.638, 6.05], [2.286, 10.145, 8.716], [7.106, 5.478, 9.322], [10.898, 7.887, 7.645], [8.557, 6.128, 7.268], [3.314, 9.073, 6.504], [7.097, 2.82, 0.47], [1.971, 1.555, 8.769], [8.894, 1.209, 5.225], [0.026, 4.149, 3.963], [8.769, 0.503, 0.26], [7.555, 9.22, 10.506], [1.287, 8.086, 11.098], [10.346, 1.764, 8.769], [10.0, 6.526, 2.915], [2.357, 1.286, 3.99], [9.157, 11.02, 2.689], [8.282, 8.916, 7.287], [3.195, 5.166, 1.595], [0.614, 11.106, 10.69], [2.638, 2.468, 1.728], [7.477, 0.399, 8.678], [9.999, 10.246, 9.113], [7.713, 9.995, 4.827], [4.679, 5.395, 7.68], [7.257, 2.258, 3.387], [10.031, 8.794, 4.996], [4.593, 9.371, 9.223], [9.172, 3.871, 10.204], [2.923, 4.034, 10.217], [6.076, 6.297, 2.739], [3.599, 3.644, 4.96], [6.433, 1.89, 6.167], [9.512, 2.732, 2.026], [10.599, 6.222, 5.472], [9.977, 9.308, 0.557], [10.572, 4.181, 7.913], [2.599, 9.865, 3.864], [0.207, 11.068, 4.448], [3.846, 6.512, 5.282], [1.789, 6.821, 3.565], [7.839, 7.312, 4.85], [1.634, 5.231, 6.55], [5.539, 3.188, 9.03], [9.371, 3.604, 5.709], [2.735, 10.12, 0.251], [0.34, 4.715, 1.238], [8.386, 5.495, 1.198], [4.802, 0.956, 8.396], [6.846, 11.085, 1.716], [1.043, 2.394, 11.055], [0.329, 8.894, 2.649], [5.128, 8.736, 4.554], [0.475, 10.533, 7.19], [6.216, 7.344, 6.942], [7.917, 8.292, 2.146], [3.879, 7.727, 2.605], [6.748, 4.425, 6.007], [1.264, 0.045, 2.016], [3.743, 1.422, 10.735], [3.262, 0.567, 6.439], [8.121, 2.953, 8.087], [2.264, 7.697, 8.664], [5.83, 10.105, 6.884], [8.346, 4.699, 3.653], [4.137, 7.436, 11.09], [1.375, 8.16, 5.492], [3.32, 3.168, 7.363], [5.771, 5.251, 0.409]], "Si": [[9.592, 3.216, 8.798], [1.581, 11.082, 3.625]], "Ta": [[6.527, 1.899, 8.01], [9.501, 7.485, 6.49], [1.975, 3.909, 0.749], [11.078, 4.305, 6.079], [7.478, 4.606, 11.0], [3.237, 8.118, 4.358], [0.489, 0.403, 8.803], [8.271, 9.921, 8.906], [7.868, 6.523, 3.097], [7.968, 1.558, 1.56], [3.454, 5.015, 6.305], [4.573, 6.38, 1.431], [9.456, 10.785, 4.476], [3.654, 2.616, 9.174], [4.14, 10.397, 7.65], [0.147, 7.523, 3.935], [6.553, 8.8, 5.663], [3.06, 8.682, 10.152]]}}, "structure_relaxed_by_dft": {"cubic_cell_side_angstrom": 11.13, "positions_angstrom": {"Nb": [[10.056, 4.395, 2.491], [2.213, 1.009, 0.32], [2.639, 2.126, 5.612], [6.561, 5.615, 7.505], [0.549, 9.485, 0.827], [1.426, 8.748, 7.285], [7.705, 2.945, 4.967], [8.023, 9.748, 1.104]], "O": [[0.882, 2.609, 6.029], [2.248, 10.078, 8.671], [7.095, 5.51, 9.34], [10.853, 7.866, 7.624], [8.515, 6.112, 7.287], [3.306, 9.069, 6.456], [7.03, 2.763, 0.441], [2.067, 1.467, 9.048], [8.875, 1.237, 5.15], [11.116, 4.117, 3.946], [8.636, 0.434, 0.181], [7.502, 9.114, 10.468], [1.277, 8.107, 11.004], [10.383, 1.779, 8.712], [9.926, 6.472, 2.926], [2.384, 1.324, 3.945], [9.104, 10.968, 2.63], [8.238, 8.9, 7.278], [3.151, 5.125, 1.68], [0.578, 11.06, 10.655], [2.667, 2.439, 1.645], [7.48, 0.37, 8.6], [10.025, 10.186, 9.072], [7.71, 9.967, 4.804], [4.633, 5.387, 7.75], [7.204, 2.209, 3.343], [10.014, 8.777, 4.968], [4.598, 9.322, 9.147], [9.152, 3.837, 10.191], [2.938, 4.055, 10.204], [6.011, 6.201, 2.802], [3.654, 3.645, 5.002], [6.407, 1.918, 6.104], [9.458, 2.687, 1.984], [10.541, 6.208, 5.453], [9.89, 9.264, 0.573], [10.562, 4.206, 7.897], [2.604, 9.853, 3.825], [0.222, 11.067, 4.337], [3.822, 6.516, 5.313], [1.786, 6.791, 3.545], [7.823, 7.281, 4.878], [1.613, 5.234, 6.528], [5.615, 3.217, 8.993], [9.313, 3.601, 5.731], [2.805, 10.133, 0.165], [0.305, 4.748, 1.232], [8.345, 5.417, 1.252], [4.811, 0.99, 8.351], [6.765, 11.002, 1.721], [0.958, 2.431, 11.06], [0.345, 8.865, 2.625], [5.12, 8.712, 4.523], [0.488, 10.505, 7.121], [6.164, 7.339, 6.932], [7.835, 8.192, 2.154], [3.874, 7.713, 2.587], [6.695, 4.45, 6.023], [1.32, 0.056, 1.921], [3.899, 1.495, 10.761], [3.168, 0.59, 6.462], [8.143, 2.93, 8.049], [2.31, 7.645, 8.575], [5.792, 10.14, 6.809], [8.276, 4.624, 3.688], [4.11, 7.372, 11.06], [1.376, 8.122, 5.448], [3.224, 3.153, 7.4], [5.737, 5.185, 0.443]], "Si": [[9.597, 3.221, 8.772], [1.615, 11.086, 3.539]], "Ta": [[6.55, 1.891, 7.943], [9.438, 7.46, 6.471], [1.944, 3.895, 0.725], [11.034, 4.296, 6.043], [7.442, 4.562, 10.971], [3.227, 8.109, 4.344], [0.5, 0.366, 8.768], [8.274, 9.875, 8.919], [7.808, 6.46, 3.132], [7.919, 1.52, 1.528], [3.443, 5.015, 6.337], [4.534, 6.312, 1.463], [9.443, 10.762, 4.427], [3.737, 2.647, 9.181], [4.117, 10.39, 7.623], [0.137, 7.487, 3.909], [6.532, 8.79, 5.655], [3.07, 8.63, 10.107]]}}, "run_times": ["melt and quench on the learned potential PET-MAD-S 1.6, 6 runs (97 to 100 atoms): 4,033 to 11,527 s each on 4 vCPUs (AMD EPYC, Intel Xeon).", "r²SCAN+rVV10 relaxation in VASP, 6 runs (97 to 100 atoms): 725 to 2,838 s each on 16 vCPUs (AMD EPYC, Intel Xeon).", "r²SCAN response to a field in VASP, 4 runs (97 to 100 atoms): 1,332 to 3,751 s each on 16 vCPUs (AMD EPYC, Intel Xeon).", "r²SCAN+rVV10 force constants in VASP, 4 runs (97 to 100 atoms): 517 to 873 s each on 16 vCPUs (AMD EPYC, Intel Xeon).", "r²SCAN+rVV10 elastic constants in VASP, 6 runs (97 to 100 atoms): 805 to 1,284 s each on 16 vCPUs (AMD EPYC, Intel Xeon).", "HSE06 levels in VASP, 4 runs (97 to 100 atoms): 195 to 407 s each on 16 vCPUs (AMD EPYC, Intel Xeon).", "r²SCAN optical spectrum in VASP, 4 runs (97 to 100 atoms): 756 to 1,212 s each on 16 vCPUs (AMD EPYC, Intel Xeon).", "r²SCAN response to a field in VASP (again, by damped steps, as the Born charges had missed their sum rule) (97 atoms): 3,098 s on 16 vCPUs (Intel Xeon)."]}